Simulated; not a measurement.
{"formula": "AgHgAsS3", "space_group": "Cc", "property": "infrared spectrum", "method": {"name": "r²SCAN, from the harmonic vibrations at Γ and the Born charges", "program": "dft", "known_error": "In our tests of r²SCAN on 200 measured infrared and Raman lines of 41 crystals, half of the frequencies were within 1.6% and nine in ten within 7%, soft ones worst, but no intensity was compared with a measurement."}, "notes": ["By symmetry, the optical modes are 16A′ + 17A″, seen in both Raman and infrared spectra.", "Only a few kinds of bond are examined in naming a mode's motion, so it may also stretch others.", "The lines are at their harmonic, transverse frequencies. Stability away from Γ wasn't calculated. Intensities are areas, averaged over directions and for a mole of the formula as it's written. A relative one has the largest as 100. Brackets give the direction of the field that is absorbed. Only the main shares of the kinetic energy are given.", "The values leave out spin–orbit coupling.", "The remaining notes are on the crystal's structure and ground state.", "r²SCAN puts Cu's and Ag's filled d levels too high, so such a compound's gap is typically 0.6 to 1.1 eV too narrow, and can close."], "values": {"infrared_active_lines": 33, "strongest_line_cm-1": 300, "its_intensity_km_per_mol": 243, "total_intensity_km_per_mol": 1464, "highest_polar_longitudinal_frequency_cm-1": 372, "lines": [{"frequency_cm-1": 26, "symmetry": "A′ (⊥ b)", "relative_intensity": 10, "raman_active": true, "kinetic_energy": "Hg 50%, Ag 31%"}, {"frequency_cm-1": 29, "symmetry": "A″ (∥ b)", "relative_intensity": 1, "raman_active": true, "kinetic_energy": "Hg 71%, Ag 23%"}, {"frequency_cm-1": 34, "symmetry": "A′ (⊥ b)", "relative_intensity": 4, "raman_active": true, "kinetic_energy": "Ag 48%, Hg 40%"}, {"frequency_cm-1": 35, "symmetry": "A″ (∥ b)", "relative_intensity": 2, "raman_active": true, "kinetic_energy": "Hg 75%, Ag 19%"}, {"frequency_cm-1": 44, "symmetry": "A′ (⊥ b)", "relative_intensity": 1, "raman_active": true, "kinetic_energy": "Ag 53%, Hg 44%"}, {"frequency_cm-1": 49, "symmetry": "A″ (∥ b)", "relative_intensity": 3, "raman_active": true, "kinetic_energy": "Ag 70%"}, {"frequency_cm-1": 56, "symmetry": "A′ (⊥ b)", "relative_intensity": 2, "raman_active": true, "kinetic_energy": "Ag 51%, Hg 29%, S 16%"}, {"frequency_cm-1": 57, "symmetry": "A″ (∥ b)", "relative_intensity": 5, "raman_active": true, "kinetic_energy": "Ag 56%, Hg 37%"}, {"frequency_cm-1": 67, "symmetry": "A″ (∥ b)", "relative_intensity": 5, "raman_active": true, "kinetic_energy": "Ag 39%, As 27%, Hg 17%"}, {"frequency_cm-1": 80, "symmetry": "A″ (∥ b)", "relative_intensity": 7, "raman_active": true, "kinetic_energy": "As 45%, S 26%, Hg 22%"}, {"frequency_cm-1": 89, "symmetry": "A′ (⊥ b)", "relative_intensity": 29, "raman_active": true, "kinetic_energy": "As 31%, Ag 29%, S 27%"}, {"frequency_cm-1": 99, "symmetry": "A′ (⊥ b)", "relative_intensity": 18, "raman_active": true, "kinetic_energy": "As 48%, S 33%"}, {"frequency_cm-1": 114, "symmetry": "A″ (∥ b)", "relative_intensity": 0, "raman_active": true, "kinetic_energy": "As 38%, Ag 35%, S 27%"}, {"frequency_cm-1": 123, "symmetry": "A′ (⊥ b)", "relative_intensity": 4, "raman_active": true, "kinetic_energy": "As 45%, S 28%, Hg 24%"}, {"frequency_cm-1": 132, "symmetry": "A″ (∥ b)", "relative_intensity": 2, "raman_active": true, "kinetic_energy": "As 53%, S 43%"}, {"frequency_cm-1": 161, "symmetry": "A′ (⊥ b)", "relative_intensity": 8, "raman_active": true, "kinetic_energy": "S 90%"}, {"frequency_cm-1": 164, "symmetry": "A″ (∥ b)", "relative_intensity": 2, "raman_active": true, "kinetic_energy": "S 73%"}, {"frequency_cm-1": 171, "symmetry": "A′ (⊥ b)", "relative_intensity": 57, "raman_active": true, "kinetic_energy": "S 73%, As 20%"}, {"frequency_cm-1": 191, "symmetry": "A″ (∥ b)", "relative_intensity": 11, "raman_active": true, "kinetic_energy": "S 90%"}, {"frequency_cm-1": 221, "symmetry": "A″ (∥ b)", "relative_intensity": 38, "raman_active": true, "kinetic_energy": "S 80%"}, {"frequency_cm-1": 222, "symmetry": "A′ (⊥ b)", "relative_intensity": 7, "raman_active": true, "kinetic_energy": "S 86%"}, {"frequency_cm-1": 228, "symmetry": "A′ (⊥ b)", "relative_intensity": 9, "raman_active": true, "kinetic_energy": "S 96%"}, {"frequency_cm-1": 244, "symmetry": "A″ (∥ b)", "relative_intensity": 11, "raman_active": true, "kinetic_energy": "S 91%"}, {"frequency_cm-1": 256, "symmetry": "A′ (⊥ b)", "relative_intensity": 46, "raman_active": true, "kinetic_energy": "S 80%"}, {"frequency_cm-1": 265, "symmetry": "A″ (∥ b)", "relative_intensity": 44, "raman_active": true, "kinetic_energy": "S 82%"}, {"frequency_cm-1": 295, "symmetry": "A′ (⊥ b)", "relative_intensity": 27, "raman_active": true, "kinetic_energy": "S 87%"}, {"frequency_cm-1": 297, "symmetry": "A″ (∥ b)", "relative_intensity": 16, "raman_active": true, "kinetic_energy": "S 89%"}, {"frequency_cm-1": 300, "symmetry": "A′ (⊥ b)", "relative_intensity": 100, "raman_active": true, "kinetic_energy": "S 72%, As 28%", "motion": "stretches As–S"}, {"frequency_cm-1": 314, "symmetry": "A″ (∥ b)", "relative_intensity": 9, "raman_active": true, "kinetic_energy": "S 86%", "motion": "stretches As–S"}, {"frequency_cm-1": 327, "symmetry": "A′ (⊥ b)", "relative_intensity": 69, "raman_active": true, "kinetic_energy": "S 74%, As 26%", "motion": "stretches As–S"}, {"frequency_cm-1": 331, "symmetry": "A″ (∥ b)", "relative_intensity": 23, "raman_active": true, "kinetic_energy": "S 74%, As 25%", "motion": "stretches As–S"}, {"frequency_cm-1": 362, "symmetry": "A′ (⊥ b)", "relative_intensity": 15, "raman_active": true, "kinetic_energy": "S 78%, As 22%", "motion": "stretches As–S"}, {"frequency_cm-1": 368, "symmetry": "A″ (∥ b)", "relative_intensity": 18, "raman_active": true, "kinetic_energy": "S 77%, As 22%", "motion": "stretches As–S"}]}, "structure": {"cell": {"a": 6.701, "b": 11.339, "c": 7.848, "beta": 114.13}, "sites": [["Ag", "4a", 0, 0.0195, 0], ["Hg", "4a", 0.0231, 0.3189, 0.5332], ["As", "4a", 0.0278, 0.3528, 0.0485], ["S", "4a", 0.3953, 0.375, 0.1936], ["S", "4a", 0.4268, 0.0093, 0.1742], ["S", "4a", 0.469, 0.2855, 0.7377]], "relaxed_in": "r²SCAN", "starting_structure": "a measured one from the Crystallography Open Database"}, "ground_state": {"method": "r²SCAN", "program": "dft", "energy_above_hull_meV_per_atom": 4, "magnetic_order": "none"}, "notes_on_the_results": {"notes": ["The Born charges, as means over directions and each element's atoms, are 1.11 for Ag, 2.59 for Hg, 2.04 for As and −1.91 for S. A line's dipole needn't follow from the mean Born charges, since their principal values run from 0.85 to 2.95 for As and from −2.92 to −0.91 for S."]}, "run_times": {"this_property": ["r²SCAN DFPT Γ-point phonons, permittivity and Born charges with their ground state (12 atoms, 63 k-points, further k-points of its own for the field's response): 95 s on 16 vCPUs (AMD EPYC).", "r²SCAN DFPT Γ-point phonons with their ground state (12 atoms, 216 k-points): 1.8 min on 16 vCPUs (AMD EPYC).", "Together these used 55 vCPU-minutes."]}}